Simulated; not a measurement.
{"formula": "RbMnVO4", "space_group": "P6_3", "property": "band gap", "method": {"name": "HSE06, without phonons or spin–orbit coupling", "program": "dft", "known_error": "In our tests on 44 magnetic insulators of 3d metals, HSE06 missed the measured gap, mostly an edge of absorption, by 0.7 eV on average, and was usually too wide."}, "notes": ["Excitations within a partly filled d shell can absorb light far below this gap.", "The remaining notes are on the crystal's structure and ground state.", "r²SCAN+U can choose the wrong magnetic order, or give one to a crystal that really has none."], "caution": "The crystal's structure or ground state is in some doubt; see the notes after the results.", "values": {"band_gap_eV": 3.77, "gap_type": "direct", "valence_top_at": "Γ", "conduction_bottom_at": "Γ", "least_direct_gap_eV": 3.77, "sizes_of_the_largest_moments_within_atomic_spheres_μB": {"Mn": 4.01}}, "structure": {"cell": {"a": 11.269, "c": 9.006}, "sites": [["Rb", "2a", 0, 0, 0], ["Rb", "6c", 0.0425, 0.5157, 0.4802], ["Mn", "2b", "1/3", "2/3", 0.8146], ["Mn", "6c", 0.1651, 0.8365, 0.1796], ["V", "2b", "1/3", "2/3", 0.226], ["V", "6c", 0.1604, 0.8283, 0.7872], ["O", "2b", "1/3", "2/3", 0.038], ["O", "6c", 0.0125, 0.1914, 0.7614], ["O", "6c", 0.0315, 0.7114, 0.6757], ["O", "6c", 0.1124, 0.7803, 0.9673], ["O", "6c", 0.1727, 0.4832, 0.7512], ["O", "6c", 0.2351, 0.7318, 0.2942]], "relaxed_in": "r²SCAN+U (U = 1.7 eV on Mn and 1 eV on V)", "starting_structure": "a calculated one from the Materials Project"}, "ground_state": {"method": "r²SCAN+U", "program": "dft", "energy_above_hull_meV_per_atom": 0, "band_gap_eV": 2.75, "magnetic_order": "ferrimagnetic", "kind_of_order_is_decided_in_this_method": false}, "notes_on_the_results": {"notes": ["Both edges belong to the majority spin.", "The remaining notes are on the crystal's structure and ground state.", "The magnetic order is undecided, since the lowest states are too close to rank with confidence.", "The gap depends on the order: in r²SCAN+U and on the same k-points, another state, with opposed spins and no net moment, has a gap that is 0.19 eV wider."]}, "run_times": {"this_property": ["HSE06 single point with band energies (56 atoms, 2×2×2 k-mesh, bands at 1 k-point, spin-polarised): 70 s on 32 vCPUs (AMD EPYC)."]}}